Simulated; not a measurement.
{"formula": "Ni2Pt", "space_group": "Pm", "property": "plasma frequency and Fermi velocity", "method": {"name": "r²SCAN", "program": "The DFT code and BoltzTraP2 26.3.1", "known_error": "In our tests on 28 metals, its plasma frequencies missed the measured ones by 13% in the median and were mostly too high, most of all in the magnets Fe and FeSn, at 1.7 and 2.6 times the measured."}, "notes": ["BoltzTraP2 interpolated the bands from 7668 irreducible k-points. The sums over the Fermi surface are at 300 K, without spin–orbit coupling. The plasma frequency is Drude's, unscreened. All electrons are taken to have one mean free path λ, which isn't calculated. Correlations that make electrons heavier are left out.", "These are the figures of the magnetic order that is given, and can change much with that order.", "The remaining notes are on the crystal's structure and ground state.", "r²SCAN can give a metal moments that are too large, or that the real one lacks, and can choose the wrong order."], "values": {"plasma_frequency_eV": 5.04, "rms_fermi_velocity_1e5_m_per_s": 3.29, "resistivity_times_mean_free_path_1e-16_ohm_m2": 8.39, "lowest_plasma_frequency_eV": 4.7, "highest_plasma_frequency_eV": 5.45, "resistivity_times_mean_free_path_along_best_axis_1e-16_ohm_m2": 7.6, "resistivity_times_mean_free_path_along_worst_axis_1e-16_ohm_m2": 9.21, "spin_polarisation_of_current_percent": 33}, "structure": {"cell": {"a": 5.806, "b": 3.64, "c": 7.392, "beta": 108.8}, "sites": [["Ni", "1a", 0, 0, 0], ["Ni", "1a", 0.0081, 0, 0.51], ["Ni", "1a", 0.3212, 0, 0.8287], ["Ni", "1a", 0.3342, 0, 0.3381], ["Ni", "1a", 0.6669, 0, 0.1784], ["Ni", "1b", 0.0046, 0.5, 0.744], ["Ni", "1b", 0.3299, 0.5, 0.5889], ["Ni", "1b", 0.6621, 0.5, 0.4171], ["Pt", "1a", 0.6673, 0, 0.6559], ["Pt", "1b", 0.0007, 0.5, 0.268], ["Pt", "1b", 0.3283, 0.5, 0.0848], ["Pt", "1b", 0.6678, 0.5, 0.9196]], "relaxed_in": "r²SCAN", "starting_structure": "a calculated one from the Alexandria database"}, "ground_state": {"method": "r²SCAN", "program": "dft", "energy_above_hull_meV_per_atom": 25, "magnetic_order": "ferromagnetic"}, "notes_on_the_results": {"notes": ["The plasma frequency is 5.45 eV at 4° from [101], 4.92 along b and 4.70 at 19° from [10−1], with a root mean square of 5.04.", "The resistivity times λ is 7.60 × 10⁻¹⁶ Ω m² at 5° from [101], 8.53 along b and 9.21 at 19° from [10−1], with a harmonic mean of 8.39.", "The mean plasma frequency is 4.11 eV for the majority spin and 2.92 eV for the minority spin, which add in squares. In these sums the two spins have 0.15 and 0.96 states per eV and atom, with root-mean-square velocities of 7.36 and 2.04 × 10⁵ m/s. With one relaxation time, the current's spin polarisation is 33%, in favour of the majority spin.", "The remaining notes are on the crystal's structure and ground state.", "Another structure of this formula, one from Alexandria in space group Cmcm, lies 18 meV per atom below the crystal."]}, "run_times": {"this_property": ["r²SCAN single point with band energies, 42 runs (12 atoms, 616 k-points, spin-polarised): from 42 s (bands at 140 k-points) to 4.9 min (bands at 302 k-points) on 16 vCPUs, summing to 92 min.", "BoltzTraP2, band interpolation and Boltzmann transport, 4 runs (12 atoms): from 21 s (26 bands, 385 irreducible k-points) to 61 s (26 bands, 2,717 irreducible k-points) on 4 vCPUs (AMD EPYC), summing to 2.2 min.", "BoltzTraP2, band interpolation and Boltzmann transport (12 atoms, 26 bands, 7,668 irreducible k-points): 3.0 min on 32 vCPUs (AMD EPYC).", "Together these used 26 vCPU-hours."]}}